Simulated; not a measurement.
{"formula": "Ca2Ti3O8", "space_group": "C2/m", "property": "refractive index and optical absorption", "method": {"name": "r²SCAN by independent particles, moved to HSE06's gap, without excitons, local fields, phonons or spin–orbit coupling", "program": "dft", "known_error": "In our tests on 54 crystals with direct gaps over 1.2 eV, it missed the refractive index measured below the gap by 3% on average, while Abbe numbers were about a quarter too high, and absorption near the edge was often only half the measured."}, "notes": ["The onsets share the error of HSE06's gap. In our tests on 35 oxides of early transition metals to which it gave over 4 eV, HSE06's gap was always wider than the measured one, mostly an edge of absorption, by 1.0 eV on average.", "The remaining notes are on the crystal's structure and ground state.", "In a wide-gap oxide of Ti, V, Nb, Ta, Mo or W, the gap in r²SCAN is typically 0 to 15% below the measured edge of absorption, by our tests."], "values": {"refractive_index_at_long_wavelengths": 2.07, "electronic_permittivity": 4.27, "refractive_index_at_589_nm": 2.12, "refractive_index_at_589_nm_by_polarisation": {"at 6° from a": 2.03, "along b": 2.17, "nearly perpendicular to the ab plane": 2.17}, "birefringence_at_long_wavelengths": 0.123, "birefringence_at_589_nm": 0.14, "abbe_number": 26, "onset_of_direct_absorption_at_1_per_μm_eV": 4.66, "onset_above_band_gap_eV": 0.24, "onset_of_direct_absorption_at_10_per_μm_eV": 4.83, "direct_absorption_at_589_nm_per_μm": 0, "efficiency_of_an_ideal_solar_cell_0.5_μm_thick_by_direct_absorption_percent": 0.0}, "structure": {"cell": {"a": 11.133, "b": 6.07, "c": 5.05, "beta": 110.51}, "sites": [["Ca", "4i", 0.2747, 0, 0.8383], ["Ti", "2a", 0, 0, 0], ["Ti", "4h", 0, 0.2662, 0.5], ["O", "4i", 0.0995, 0, 0.4054], ["O", "4i", 0.3965, 0, 0.548], ["O", "8j", 0.1037, 0.2201, 0.8932]], "relaxed_in": "r²SCAN", "starting_structure": "a calculated one from the Materials Project"}, "ground_state": {"method": "r²SCAN", "program": "dft", "energy_above_hull_meV_per_atom": 9, "magnetic_order": "none"}, "notes_on_the_results": {"notes": ["Every transition is moved up by 1.21 eV, which makes the least direct gap 4.63 eV, as in HSE06. The band gap in HSE06 is 4.42 eV, and without phonons nothing is absorbed between the two.", "The transition across r²SCAN's least direct gap, at Γ, is weak: its Kane energy 2|p|²/m is 0.18 eV, as a mean over polarisations. The first transition at that point whose mean Kane energy is 1 eV or more lies 0.93 eV higher.", "The polarisations' onsets lie close together: their spread, from where one reaches 1 per μm to where all do, is 0.05 eV.", "Up to 12 eV, the mean ε₂, smoothed, has peaks of 6.3 at 5.7 eV, 7.6 at 8.3 eV and 4.0 at 10.9 eV."]}, "run_times": {"this_property": ["HSE06 single point with band energies (13 atoms, 32 k-points, bands at 7 k-points): 75 s on 16 vCPUs (AMD EPYC).", "r²SCAN single point with independent-particle optics, 2 runs (13 atoms, 120 k-points): 12 s (1 k-point for the optics, 46 empty bands) and 8.1 min (62 empty bands) on 4 vCPUs (AMD EPYC).", "Together these used 53 vCPU-minutes."]}}